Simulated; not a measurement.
{"formula": "NiO2", "space_group": "P-3m1", "property": "point defect", "of": {"defect": "interstitial Ni"}, "method": {"name": "HSE06 supercell at one k-point, with the atoms held where r²SCAN+rVV10 left them after a search in PBEsol, and corrected for its size", "program": "VASP 6.6.1, with our DFT code for the band gap and the permittivities, and pydefect 0.10.1 for the correction"}, "notes": ["Charges from +4 to −2 were calculated, in a supercell of 72 atoms whose images lie 9.6 Å apart. There, at one mean-value k-point, away from Γ, VASP relaxed 38 defect structures with PBEsol, and then, with r²SCAN+rVV10, the best at each charge that the defect held. A relaxation stops, often at its first step in the second functional, once it is predicted to gain under 4 meV more in the first or 8 meV in the second, and that gain is counted. One that runs out of steps may have up to 50 meV left. The size correction (after Kumagai and Oba) uses a static permittivity of 4.5 to 17.9 by axis.", "Only the nearest neighbours are listed, so longer bonds may be left out. The host's Ni may turn high-spin beside a defect, which wasn't sought, so lower states may have been missed.", "In such a compound of Ni, HSE06's gap may be too wide as well as too narrow, and the levels' depths err with it.", "The remaining notes are on the crystal's structure and ground state.", "The gap in r²SCAN+rVV10 is typically 20 to 30% too narrow, by our tests."], "caution": "Some of these results are doubtful; see the notes after them.", "structure": {"cell": {"a": 2.772, "c": 4.335}, "sites": [["Ni", "1a", 0, 0, 0], ["O", "2d", "1/3", "2/3", 0.2168]], "relaxed_in": "r²SCAN+rVV10", "starting_structure": "a guess, made by putting other elements into another crystal's structure, and relaxing or resizing it with learned potentials"}, "values": {"host_band_gap_eV": 2.48, "stable_charges": null, "transition_levels": [{"charges": "+2/0", "above_valence_band_eV": null, "below_conduction_band_eV": null}]}, "ground_state": {"method": "r²SCAN+rVV10", "program": "our DFT code", "energy_above_hull_meV_per_atom": 19, "magnetic_order": "none"}, "notes_on_the_results": {"notes": ["VASP then ran HSE06 on seven of the defect's structures and on the perfect cell, with the atoms held. Those are the states that were stable in r²SCAN or might become so, with any other spin that lay lowest in PBEsol but that neither of the two could hold, and the hybrid hasn't tested any other charge. The valence-band top is the perfect cell's highest level, moved by r²SCAN's step from its k-point to the true top, and the gap of 2.5 eV is HSE06's by our DFT code.", "The study in r²SCAN has these doubts. A separate search, for the crystal's doping limits, found this defect lower, with a formation energy at the valence-band top of −3.38 eV at a charge of +4. So which charges are stable isn't settled, nor is any level or energy that this undercuts. The hybrid ran only on its structures, so a level beside a charge of +4 and +2 isn't settled here either.", "As the Fermi level rises through the gap, the defect's charge seems to go from +2 to 0. (+2/0) isn't settled, and came out 1.92 eV above the valence-band top and 0.56 eV below the conduction-band bottom. It takes more than one electron at once (negative U), and there the charge +1 lies 0.14 eV higher. No negative state was found to be stable in the gap.", "Counting from the valence-band top, the study from r²SCAN+rVV10's energies, in the same gap, has (+4/+2) at 0.32 eV; (+2/0) not settled. Not all of that study's levels are settled.", "At a charge of +2, with two unpaired electrons and 74% of the atoms' spin on one Ni, it has 6 O at 2.01 Å and 2 Ni at 2.43 Å. At a charge of 0, with two unpaired electrons and 66% of the atoms' spin on three Ni, it has 6 O at 2.00 Å.", "At a charge of 0, HSE06 leaves a force of 2.5 eV/Å, net of any in the perfect cell, on an atom, so that state might gain up to some tenths of an eV by relaxing.", "At a charge of +4 and +2 at least one starting structure didn't settle, or rearranged the whole cell, and is left out. Where Ni has a partly filled d or f shell, its levels are less sure, since its structures and spins come from semilocal functionals, and a hybrid too can misplace such a shell.", "These further numbers aren't settled. Another state at a charge of +4 isn't counted, since some of the charge is in a band. If it is counted, then by HSE06's own states, at +4, +3, +2, +1 and 0, (+4/+2) lies 0.02 eV above the valence-band top. The energy of so spread a hole depends on the cell. At its one k-point, the perfect crystal's highest filled level lies 0.02 eV below the valence-band top, and the hole gains up to 0.19 eV by exchange with itself.", "The remaining notes are on the crystal's structure and ground state.", "The crystal's relaxation began in space group C2/m with 3 atoms in the primitive cell, and ended within 0.03 Å of the higher symmetry of space group P-3m1."], "on_the_method": {"known_error": "This sort of defect wasn't checked systematically, but donors' levels deeper than 0.1 eV were 0.3 eV from measured ones on average, and anion vacancies' 0.5 eV."}}, "run_times": {"this_property": ["Our DFT code, r²SCAN single point, 2 runs (3 atoms): 4 s (288 k-points) and 8 s (1,296 k-points) on 4 vCPUs (AMD EPYC).", "Our DFT code, r²SCAN single point with band energies, 4 runs (3 atoms): from 4 s (288 k-points, bands at 54 k-points) to 8 s (288 k-points, bands at 518 k-points) on 4 vCPUs (AMD EPYC), summing to 23 s.", "Our DFT code, HSE06 single point with band energies (3 atoms, 600 k-points, bands at 7 k-points): 34 s on 16 vCPUs (AMD EPYC).", "Our DFT code, r²SCAN DFPT Γ-point phonons, permittivity and Born charges with their ground state (3 atoms, 726 k-points, 864-point k-mesh for the field's response in a reduced basis, 2,048-point k-mesh for the sum of the electric susceptibility): 57 s on 16 vCPUs (AMD EPYC).", "pydefect, finite-size charge corrections, 45 runs: 2 to 3 s each on 4 vCPUs (AMD EPYC), summing to 1.7 min.", "Its runs, timed or not, include those on the perfect crystal, and the semilocal search for the defect's structures."]}}